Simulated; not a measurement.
{"formula": "Ba3SrSn2O6", "space_group": "P-3m1", "property": "large polarons", "method": {"name": "r²SCAN, by Fröhlich's model and Feynman's solution of it, from the band masses, the Born charges and the vibrations at Γ", "program": "dft", "known_error": "In our tests on six simple semiconductors and halides, the electrons' coupling lay within 20% of the value that follows from measurements in five (listed by Devreese, arXiv:cond-mat/0004497) and was half of it in CuCl (whose measured phonon we took from memory), and holes, edges of d or f bands and compounds of Pb, Bi or Po weren't tested."}, "notes": ["The values leave out spin–orbit coupling.", "The remaining notes are on the crystal's structure and ground state.", "The gap in r²SCAN is typically 20 to 30% too narrow, by our tests."], "values": {"electron_frohlich_coupling": null, "electron_polaron_binding_meV": null, "electron_polaron_mass_m_e": null, "hole_frohlich_coupling": null, "hole_polaron_binding_meV": null, "hole_polaron_mass_m_e": null, "mean_longitudinal_polar_phonon_meV": null}, "structure": {"cell": {"a": 6.256, "c": 7.099}, "sites": [["Ba", "1a", 0, 0, 0], ["Ba", "2d", "1/3", "2/3", 0.3818], ["Sr", "1b", 0, 0, 0.5], ["Sn", "2d", "1/3", "2/3", 0.8617], ["O", "6i", 0.1772, 0.8228, 0.7043]], "relaxed_in": "r²SCAN", "starting_structure": "a calculated one from the Alexandria database"}, "ground_state": {"method": "r²SCAN", "program": "dft", "energy_above_hull_meV_per_atom": 14, "magnetic_order": "none"}, "notes_on_the_results": {"notes": ["A vibration at Γ is imaginary, at 124i cm⁻¹, so the crystal would distort. That vibration's kinetic energy is 100% O. The model can't be solved with that vibration. ε∞, which doesn't depend on the vibrations, is 4.41."]}, "run_times": {"this_property": ["r²SCAN DFPT Γ-point phonons, permittivity and Born charges with their ground state (12 atoms, 100 k-points, further k-points of its own for the field's response): 36 s on 16 vCPUs (Intel Xeon).", "r²SCAN single point with band energies, 2 runs (12 atoms, 4×4×4 k-mesh): 22 s (bands at 56 k-points) and 24 s (bands at 70 k-points) on 4 vCPUs (AMD EPYC).", "Together these used 13 vCPU-minutes."]}}